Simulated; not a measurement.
{"formula": "ZnInGaSe3S", "space_group": "P1", "property": "Seebeck coefficient against doping and temperature", "of": {"carriers": "holes"}, "method": {"name": "Boltzmann equation at a constant relaxation time, on r²SCAN's bands with spin–orbit coupling and without rVV10", "program": "The DFT code and BoltzTraP2 26.3.1", "known_error": "In our only tests with gaps over 1 eV in r²SCAN, on three oxides and TiCoSb, whose gaps reach 2.2 eV, it fell short of all 14 measured coefficients, typically by a third."}, "notes": ["BoltzTraP2 interpolated the bands from 556 k-points that symmetry leaves distinct, and misses further points near the edges by about 1 meV.", "Each mass is that of one parabolic band with as many holes and the same conductivity or Seebeck coefficient.", "The values without an axis are for grains of all orientations side by side. In so low a symmetry the axes are the conductivity's principal ones, which are found anew at each doping and temperature.", "While one sign of carrier conducts, the coefficient depends on how the relaxation time changes with energy, and not on its length. The second set of values has scattering in proportion to the density of states, which in doped crystals missed measurements by more, nearly always falling short, and sometimes had the wrong sign.", "Doping only moves the Fermi level in the static crystal's bands, which is crude at 10²¹ per cm³. Phonon drag and polarons are left out, and whether the crystal can be so doped or so heated isn't calculated.", "The remaining notes are on the crystal's structure and ground state.", "The gap in r²SCAN+rVV10 is typically 20 to 30% too narrow, by our tests."], "caution": "Some of these results are doubtful; see the notes after them.", "structure": {"cell": {"a": 5.647, "b": 5.648, "c": 6.715, "alpha": 65.14, "beta": 65.15, "gamma": 89.31}, "sites": [["Zn", "1a", 0, 0, 0], ["In", "1a", 0.5076, 0.4884, 0.004], ["Ga", "1a", 0.7571, 0.2443, 0.5103], ["Se", "1a", 0.1151, 0.0817, 0.2824], ["Se", "1a", 0.3762, 0.8862, 0.725], ["Se", "1a", 0.6166, 0.6255, 0.2828], ["S", "1a", 0.8935, 0.3619, 0.739]], "relaxed_in": "r²SCAN+rVV10", "starting_structure": "a calculated one from the Open Quantum Materials Database"}, "values": {"net_doping_per_cm3": [1e+18, 1e+19, 1e+20, 1e+21], "seebeck_coefficient_microvolt_per_K": {"300 K": [501, 313, 171, 69], "600 K": [662, 465, 280, 127], "900 K": [736, 539, 344, 169]}, "seebeck_coefficient_with_scattering_by_density_of_states_microvolt_per_K": {"300 K": [370, 184, 62, 25], "600 K": [522, 327, 155, 50], "900 K": [613, 416, 228, 84]}, "seebeck_coefficient_by_axis_microvolt_per_K": {"best conducting": {"300 K": [499, 311, 168, 66], "600 K": [657, 460, 275, 125], "900 K": [733, 535, 341, 167]}, "second": {"300 K": [495, 308, 169, 69], "600 K": [658, 461, 276, 122], "900 K": [730, 532, 338, 162]}, "third": {"300 K": [525, 336, 188, 78], "600 K": [686, 488, 300, 140], "900 K": [758, 560, 364, 183]}}, "conductivity_over_relaxation_time_1e18_per_ohm_m_s": {"300 K": [0.032, 0.31, 2.7, 23], "600 K": [0.025, 0.25, 2.4, 21], "900 K": [0.021, 0.21, 2.0, 18]}, "conductivity_over_relaxation_time_by_axis_1e18_per_ohm_m_s": {"best conducting": {"300 K": [0.05, 0.48, 4.0, 33], "600 K": [0.037, 0.37, 3.5, 29], "900 K": [0.03, 0.3, 2.9, 26]}, "second": {"300 K": [0.035, 0.33, 2.7, 23], "600 K": [0.026, 0.25, 2.4, 20], "900 K": [0.021, 0.21, 2.0, 17]}, "third": {"300 K": [0.013, 0.13, 1.2, 12], "600 K": [0.012, 0.12, 1.2, 12], "900 K": [0.011, 0.11, 1.1, 11]}}, "fermi_level_below_the_valence_band_top_eV": {"300 K": [-0.08, -0.01, 0.06, 0.21], "600 K": [-0.24, -0.12, 0.01, 0.18], "900 K": [-0.43, -0.26, -0.07, 0.14]}, "conductivity_mass_in_electron_masses": {"300 K": [0.87, 0.9, 1.1, 1.2], "600 K": [1.1, 1.1, 1.2, 1.4], "900 K": [1.4, 1.4, 1.4, 1.6]}, "seebeck_mass_in_electron_masses": {"300 K": [1.1, 1.1, 1.6, 2.4], "600 K": [1.8, 1.9, 2.0, 2.4], "900 K": [2.2, 2.2, 2.2, 2.4]}, "highest_power_factor_over_relaxation_time_1e10_W_per_m_K2_s": {"300 K": 12, "600 K": 33, "900 K": 51}, "doping_at_that_power_factor_per_cm3": {"300 K": 5e+20, "600 K": 9e+20, "900 K": 1e+21}, "seebeck_coefficient_at_that_power_factor_microvolt_per_K": {"300 K": 95, "600 K": 131, "900 K": 169}, "with_a_coefficient_of_at_least_100_microvolt_per_K": {"highest_power_factor_over_relaxation_time_1e10_W_per_m_K2_s": {"300 K": 12}, "doping_at_that_power_factor_per_cm3": {"300 K": 5e+20}, "seebeck_coefficient_at_that_power_factor_microvolt_per_K": {"300 K": 101}}, "gap_of_these_bands_eV": 1.84}, "ground_state": {"method": "r²SCAN+rVV10", "program": "dft", "energy_above_hull_meV_per_atom": 12, "magnetic_order": "none"}, "notes_on_the_results": {"notes": ["The bands have a gap of 1.84 eV, against a gap of 1.94 eV without spin–orbit coupling.", "Within 0.3 eV of their top, the valence bands have maxima at Γ (one valley) and at Γ (one valley, 0.10 eV lower).", "The highest power factor is sought among the dopings of 10¹⁷ to 10²¹ per cm³ that give the coefficient the carriers' own sign, and leave the Fermi level within 0.5 eV of the gap. At 900 K it is still rising at one of those limits. At 300 K its coefficient is under 100 μV/K in size, so the carriers' own conduction of heat would leave a poor thermoelectric."]}, "run_times": {"this_property": ["r²SCAN single point (7 atoms, 4×4×4 k-mesh): 14 s on 4 vCPUs (AMD EPYC).", "r²SCAN single point (7 atoms, 294 k-points): 14 s on 16 vCPUs (AMD EPYC).", "r²SCAN single point with band energies (7 atoms, 4×4×4 k-mesh, bands at 202 k-points): 14 s on 16 vCPUs (AMD EPYC).", "r²SCAN single point with band energies (7 atoms, 4×4×4 k-mesh, bands at 7 k-points): 14 s on 4 vCPUs (AMD EPYC).", "r²SCAN+SOC single point with band energies, 3 runs (7 atoms, 4×4×4 k-mesh): from 32 s (bands at 148 k-points) to 68 s (bands at 261 k-points) on 16 vCPUs (AMD EPYC), summing to 2.2 min.", "BoltzTraP2, band interpolation and Boltzmann transport (7 atoms, 12 bands, 556 irreducible k-points): 11 s on 4 vCPUs (Intel Xeon).", "BoltzTraP2, band interpolation and search for valleys (7 atoms, 12 bands, 556 irreducible k-points): 8 s on 4 vCPUs (Intel Xeon).", "Together these used 46 vCPU-minutes."]}}